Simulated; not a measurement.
{"formula": "LaAuTe2", "space_group": "Pbcm", "property": "Mössbauer parameters", "of": {"nucleus": "197Au"}, "method": {"name": "r²SCAN+rVV10", "program": "dft", "known_error": "Those of linear gold(I) were 11 to 38% too small, and those of square-planar gold(III) up to 1.9 mm/s off, most of all where the measured one is near zero."}, "notes": ["Spin–orbit coupling is left out, which can move the gradients at and beside Au and Te. In our tests it moved some heavy elements' by next to nothing, and Bi's in Bi₂Se₃ by over half.", "The remaining notes are on the crystal's structure and ground state.", "Without spin–orbit coupling, a narrow gap in r²SCAN+rVV10 of a compound of Sb, Te, Hg or Tl can be too wide as well as too narrow.", "With spin–orbit coupling a gap in r²SCAN+rVV10 is usually too narrow, so it needn't be nearer the real one than the gap without."], "structure": {"cell": {"a": 6.837, "b": 8.085, "c": 8.445}, "sites": [["La", "4d", 0.1765, 0.0449, 0.25], ["Au", "4c", 0.4927, 0.25, 0], ["Te", "4c", 0.9083, 0.25, 0], ["Te", "4d", 0.3655, 0.4229, 0.25]], "relaxed_in": "r²SCAN+rVV10", "starting_structure": "a calculated one from the Open Quantum Materials Database"}, "values": {"sites": {"Au": {"isomer_shift_mm_per_s": null, "quadrupole_splitting_mm_per_s": 4.07, "Vzz_1e21_V_per_m2": 37.6, "asymmetry": 0.36, "Vzz_axis": "at 88° to its shortest bond (to Te)"}}}, "ground_state": {"method": "r²SCAN+rVV10", "program": "dft", "energy_above_hull_meV_per_atom": 25, "magnetic_order": "none"}, "notes_on_the_results": {"notes": ["The parameters are for atoms at rest. Velocities are for the γ ray of 77.3 keV. The splitting has the sign of eQVzz, for the ground level's tabulated quadrupole moment Q of +547 mb (Stone, IAEA, INDC(NDS)-0833, 2021).", "At Au the isomer shift comes out as +1.63 mm/s.", "By Löwdin's projections in the DFT code, Au's d orbitals hold 9.72 electrons, and dxy + dx²−y² − (dxz + dyz)/2 − dz² is −0.04, with z along the axis of Vzz. These counts move charge from anions to cations, so they compare only between sites with like neighbours, and to about 0.03 electron. A positive imbalance makes Vzz more positive, but uneven p orbitals, which aren't counted, often outweigh it.", "The isomer shift is against a source in Pt, from the density at the nucleus by a straight line that is fitted to the measured shifts of 12 sites. It misses those by nearly a fifth of their range, so the shift isn't given as a value."]}, "run_times": {"this_property": ["r²SCAN+rVV10 single point with electric field gradients (16 atoms, 96 k-points): 75 s on 4 vCPUs (Intel Xeon).", "r²SCAN+rVV10 single point (16 atoms, 96 k-points): 27 s on 16 vCPUs (AMD EPYC).", "Together these used 12 vCPU-minutes."]}}